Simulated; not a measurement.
{"property": "core-level binding energies and their shifts (XPS)", "surface": "α-cristobalite SiO₂(101) with 4.9 single silanols per nm²", "species": "What this step leaves on the surface.", "step": "First ligand exchange, on α-cristobalite SiO₂(101) with 4.9 single silanols per nm²: Y(MeCp)₃ binds at O–H and loses MeCp as MeCpH", "equation": "O–H* + Y(MeCp)₃ → O–Y(MeCp)₂* + MeCpH", "notation": "A star marks what is bound to the surface. MeCp is methylcyclopentadienyl.", "molecules": ["Y(MeCp)₃, tris(methylcyclopentadienyl)yttrium", "MeCpH, 1-methylcyclopentadiene"], "structure_from": "r²SCAN+rVV10 in our DFT code relaxed it, after a search with a learned potential. In that functional the step's energy is -1.14 eV, where a negative one is downhill. That doesn't show that the step occurs, and the product may have lower forms.", "series": ["Core levels after a step on several surfaces: Y(MeCp)₃ binds at X–H and loses MeCp as MeCpH, changing the surface", "Core levels after a step on α-cristobalite SiO₂(101) with 4.9 single silanols per nm²: M(MeCp)₃ binds at O–H and loses MeCp as MeCpH, changing the central atom M", "Core levels after a step on α-cristobalite SiO₂(101) with 4.9 single silanols per nm²: YL₃ binds at O–H and loses L as HL, changing the ligand L"], "slab": "The slab was cut from the bulk crystal, with two sheets of tetrahedra. Its lowest layers are held at the bulk's places, and their cut bonds are capped with H. Its top was annealed with the learned potential PET-MAD-S 1.6, and r²SCAN+rVV10 then chose among several forms. Here its cell has 64 O, 32 Si, 29 H, Y and 12 C in all, on 1.63 nm², which makes 0.61 of the added species per nm².", "definition": "A binding energy is the energy that takes one electron out of that atom's core shell, with the other electrons relaxed and the nuclei held, as in the main line of an X-ray photoelectron spectrum (XPS). It counts from the clean face's vacuum level, with the substrate's own lines held where they are on the clean face, as spectra are aligned in practice. A measured spectrum counts from the sample's Fermi level, and so lies several eV lower, so it's the distances between the lines here, the substrate's included, that compare with one. A shift is this line less the other, so that a positive one is a higher binding energy. Its initial-state part is the change in the depth of the shell's Kohn–Sham level without a hole, and its final-state part is the rest, which is negative where the hole is better screened. Satellites, multiplets and vibrations are left out.", "method": "Plane-wave PAW DFT in VASP 6.6.1, in r²SCAN, HSE06 and PBEsol, all on that one structure, with a cutoff of 450 eV, real-space projectors, Gaussian smearing of 0.05 eV, the Γ point, and the Coulomb kernel cut off across the vacuum. The PAW files are O, Si_GW, H, Y_sv and C. Each energy is the difference of two self-consistent total energies, with and without the hole (ΔSCF). The hole is spherical and has no spin, and the rest of the core is frozen. The runs have no spin. The electron leaves the slab. Our own classical correction turns the thin slab, with a hole in every cell, into a thick solid with one hole. It treats the hole as a charge in a layered dielectric (after Komsa and Pasquarello, Phys. Rev. Lett. 110, 095505, 2013), whose permittivity is the slab's own answer to a field in r²SCAN. With a hole the bands' fillings are held, with few or no empty bands, so VASP's warnings of too few bands and of their order are expected. The energy is minimised until a step gains under 3 meV, or for at most 16 steps (twice, if those still gain over 30), in PBEsol from the ground state's orbitals, and then in each other functional from the last one's. That aims at the state which grows out of the ground state, though where the hole pulls an empty level down, electrons can drift into it. Charges are Bader's, from critic2, and count the hole's own. They're only a rough guide to a shift, since a hole makes its atom's basin swell, and the border between two atoms of one element moves easily. So a species' gain of Bader electrons overstates what the hole draws from the slab, most of all where its atom is bonded to the surface. A bond here is a distance within about 0.4 Å of the sum of two covalent radii.", "scale": "The calculation gives only differences, so each functional is made to match one measured line of each element, which no shift depends on: Y 3d5/2 at 155.8 eV from the Fermi level in yttrium (as given by the X-Ray Data Booklet), with HSE06 made to match r²SCAN on YCp3 gas instead; C 1s at 290.84 eV in CH4 gas (as given by Wang and Chong, 2025); O 1s at 539.9 eV in H2O gas (as given by Ozaki et al., 2016); Si 2p3/2 at 107.1 eV in SiH4 gas (our estimate from the 107.3 eV that Ozaki et al., 2016 give for Si 2p, which we take for the doublet's centre). ", "known_errors": "Our lab check was on OH, water and small molecules on oxides, half of them on TiO₂. r²SCAN missed 14 measured shifts between two lines of one element in one sample by 0.30 eV on average, or 11% of their mean size (HSE06 by 0.31 eV and PBEsol by 0.29 eV), and by 1.1 at most, and had the right sign in 14 of the 14 of 0.2 eV or more. It missed 4 distances between lines of unlike elements by 0.34 eV on average, or 0.16% (HSE06 by 0.26 eV and PBEsol by 0.53 eV), and by 0.5 at most. That met our own marks. It had no case like this one, with such a species on this sort of substrate, so these values' errors may be larger. A transition metal's own line in a compound is less sure: r²SCAN missed 6 measured shifts of Ti, Cr, Fe and Co between gases by 0.45 eV on average, or 18% (HSE06 by 0.30 eV). The scale of Y is set in a metallic crystal, and carries over to other materials less well. On such scales r²SCAN's binding energies of gases were off from measurements by -0.1 to +0.1 eV for Sn, -1.2 to -0.3 eV for Ti, -1.1 to -0.3 eV for Cr, +0.3 to +0.4 eV for Fe and +0.2 to +0.9 eV for Co (at most 0.3%), and no other element was tested. A distance between such a line and another element's has that error too, and shifts between like compounds should be surer. On the molecules by which we chose the PAW files, r²SCAN's shifts differed on average from those of all-electron PySCF, whose whole core relaxes, by 0.01 eV for Y (1%; 3 molecules; 0.03 eV in the final-state part alone), 0.05 eV for C (1%; 10 molecules; 0.03 eV in the final-state part alone), 0.03 eV for O (2%; 8 molecules; 0.05 eV in the final-state part alone) and 0.18 eV for Si (7%; 6 molecules; 0.11 eV in the final-state part alone). In tests on a few insulators and semiconductors, a line moved by 0.03 eV on average and 0.16 at most with the holes twice as far apart, at the same coverage (21 holes, in PBEsol); by 0.03 eV on average and 0.10 at most with a thicker slab (9 holes, in PBEsol); by 0.01 eV on average and 0.08 at most with a finer k-mesh (15 holes, in PBEsol); by 0.03 eV on average and 0.13 at most with a cutoff of 600 eV and exact projectors (9 holes, in r²SCAN). Between our thin slabs of one compound, the distance of the substrate's own lines from each other varies by up to about 0.4 eV (0.7 in SrTiO₃). No shift of a surface species from a free molecule was checked against measurements, and such a one also has the error of the face's vacuum level. The lines are for this coverage, and include the field of the species in the other cells. In three PBEsol tests outside metals, a quarter of the coverage moved a line by 0.14 to 0.37 eV, or 14 to 27% of the species' change to the vacuum level. A line also depends on its structure: bonds 0.02 Å shorter moved one molecule's Hf 4f by 0.22 eV.", "substrate": {"about": "Its own lines are of a hole on one atom near the clean slab's middle, which is only 4 Å under its outermost atoms, moved by their initial-state shifts to the mean of that element's atoms there.", "binding_energy_eV": {"Si 2p3/2": {"r²SCAN": 108.64, "HSE06": 108.69, "PBEsol": 108.4}, "O 1s": {"r²SCAN": 537.97, "HSE06": 537.95, "PBEsol": 537.94}}, "electronic_permittivity_in_the_slab's_middle_in_r²SCAN": 2.2, "change_of_the_vacuum_level_from_the_clean_face's_in_r²SCAN_eV": -0.14}, "lines": [{"line": "Y 3d5/2", "atom": "Y1", "which_is": "Y in C12H14Y, bonded to 10 C, and to 2 O of the surface", "atoms_like_it_with_itself": 1, "bond_lengths_ang": {"C": "2.61 to 2.73", "surface O": [2.2, 2.47]}, "height_over_the_clean_face's_outermost_heavy_atom_ang": 1.5, "binding_energy_eV": {"r²SCAN": 162.22, "HSE06": 162.27, "PBEsol": 162.05}, "shifts": [{"from": "free Y(MeCp)3's Y bonded to 15 C", "eV": {"r²SCAN": -0.14, "HSE06": -0.1, "PBEsol": -0.18}, "initial-state_part_in_r²SCAN_eV": 0.11, "final-state_part_in_r²SCAN_eV": -0.25}], "in_r²SCAN": {"bader_charge_without_and_with_the_hole_e": [2.04, 2.16], "species'_gain_of_bader_electrons_with_the_hole": 0.17, "correction_for_the_hole's_images_already_included_eV": 2.27}}, {"line": "C 1s", "atom": "C2", "which_is": "C in C12H14Y, bonded to H, 2 C and Y", "atoms_like_it_with_itself": 8, "bond_lengths_ang": {"H": [1.08], "C": [1.41, 1.42], "Y": [2.65]}, "height_over_the_clean_face's_outermost_heavy_atom_ang": 2.4, "binding_energy_eV": {"r²SCAN": 289.16, "HSE06": 289.22, "PBEsol": 289.23}, "shifts": [{"from": "free Y(MeCp)3's C bonded to H, 2 C and Y (the mean of 6 such atoms, at 289.32 eV in r²SCAN)", "eV": {"r²SCAN": -0.16, "HSE06": -0.16, "PBEsol": -0.19}, "initial-state_part_in_r²SCAN_eV": 0.27, "final-state_part_in_r²SCAN_eV": -0.43}], "in_r²SCAN": {"bader_charge_without_and_with_the_hole_e": [-0.2, -1.3], "species'_gain_of_bader_electrons_with_the_hole": 0.08, "range_of_the_like_atoms'_initial-state_shifts_from_this_one_eV": [-0.09, 0.07], "correction_for_the_hole's_images_already_included_eV": 2.3}}, {"line": "C 1s", "atom": "C3", "which_is": "C in C12H14Y, bonded to 3 C and Y", "atoms_like_it_with_itself": 2, "bond_lengths_ang": {"C": [1.41, 1.41, 1.5], "Y": [2.73]}, "height_over_the_clean_face's_outermost_heavy_atom_ang": 2.3, "binding_energy_eV": {"r²SCAN": 289.46, "HSE06": 289.53, "PBEsol": 289.56}, "shifts": [{"from": "free Y(MeCp)3's C bonded to 3 C and Y", "eV": {"r²SCAN": -0.27, "HSE06": -0.26, "PBEsol": -0.3}, "initial-state_part_in_r²SCAN_eV": 0.19, "final-state_part_in_r²SCAN_eV": -0.46}], "in_r²SCAN": {"bader_charge_without_and_with_the_hole_e": [-0.11, -1.25], "species'_gain_of_bader_electrons_with_the_hole": 0.08, "correction_for_the_hole's_images_already_included_eV": 2.29}}, {"line": "C 1s", "atom": "C4", "which_is": "C in C12H14Y, bonded to 3 H and C", "atoms_like_it_with_itself": 2, "bond_lengths_ang": {"H": [1.09, 1.09, 1.09], "C": [1.5]}, "height_over_the_clean_face's_outermost_heavy_atom_ang": 2.0, "binding_energy_eV": {"r²SCAN": 290.02, "HSE06": 290.04, "PBEsol": 289.98}, "shifts": [{"from": "free Y(MeCp)3's C bonded to 3 H and C", "eV": {"r²SCAN": -0.54, "HSE06": -0.53, "PBEsol": -0.58}, "initial-state_part_in_r²SCAN_eV": -0.04, "final-state_part_in_r²SCAN_eV": -0.5}], "in_r²SCAN": {"bader_charge_without_and_with_the_hole_e": [0.07, -1.1], "species'_gain_of_bader_electrons_with_the_hole": 0.05, "range_of_the_like_atoms'_initial-state_shifts_from_this_one_eV": [0.0, 0.08], "correction_for_the_hole's_images_already_included_eV": 2.27}}, {"line": "O 1s", "atom": "O5", "which_is": "surface O bonded to H and Si, and to Y of the species", "atoms_like_it_with_itself": 1, "bond_lengths_ang": {"H": [0.98], "Si": [1.67], "species Y": [2.47]}, "hydrogen_bonds": ["donated to O, 2.16 Å from the H"], "height_over_the_clean_face's_outermost_heavy_atom_ang": -0.1, "binding_energy_eV": {"r²SCAN": 539.07, "HSE06": 539.07, "PBEsol": 538.96}, "shifts": [{"from": "the substrate's own line", "eV": {"r²SCAN": 1.1, "HSE06": 1.12, "PBEsol": 1.02}, "initial-state_part_in_r²SCAN_eV": 1.02, "final-state_part_in_r²SCAN_eV": 0.08}], "in_r²SCAN": {"bader_charge_without_and_with_the_hole_e": [-1.49, -0.91], "correction_for_the_hole's_images_already_included_eV": 2.12}}, {"line": "O 1s", "atom": "O6", "which_is": "surface O bonded to Si, and to Y of the species", "atoms_like_it_with_itself": 1, "bond_lengths_ang": {"Si": [1.59], "species Y": [2.2]}, "hydrogen_bonds": ["accepted from O, 2.18 Å from the H"], "height_over_the_clean_face's_outermost_heavy_atom_ang": -0.3, "binding_energy_eV": {"r²SCAN": 535.76, "HSE06": 535.7, "PBEsol": 535.83}, "shifts": [{"from": "the substrate's own line", "eV": {"r²SCAN": -2.21, "HSE06": -2.25, "PBEsol": -2.11}, "initial-state_part_in_r²SCAN_eV": -1.47, "final-state_part_in_r²SCAN_eV": -0.74}], "in_r²SCAN": {"bader_charge_without_and_with_the_hole_e": [-1.55, -0.87], "correction_for_the_hole's_images_already_included_eV": 2.12}}], "agreement_of_the_functionals": {"shifts_whose_sign_they_agree_on": 5, "shifts_whose_sign_they_disagree_on": 0, "other_shifts_within_0.1_eV_of_zero_in_one_or_more": 1, "their_mean_span": "0.07 eV, or 10% of the shifts' mean size"}, "clean_face's_top_atoms'_binding_energies_in_r²SCAN_eV": ["O bonded to H and Si, 0.3 Å deep: 538.52", "O bonded to 2 Si, 1.3 Å deep: 538.13", "O bonded to 2 Si, 1.9 Å deep: 538.04", "O bonded to 2 Si, 2.9 Å deep: 537.98"], "structure": {"about": "In Å, with z along the outward normal. The atoms with lines are numbered, and the rest of the species and the slab's nearest atoms follow.", "cell_ang": [[12.857, 0.0, 0.0], [-2.052, 12.692, 0.0], [0.0, 0.0, 24.0]], "atoms": ["Y1 0.00 0.00 0.00", "C2 0.85 -2.35 0.90", "C3 1.53 2.08 0.88", "C4 2.96 2.29 0.50", "O5 1.94 0.01 -1.53", "O6 -1.29 0.20 -1.77", "C 0.11 -1.83 1.99", "C 0.62 -1.59 3.37", "C -1.24 -1.74 1.56", "C -1.34 -2.25 0.25", "C -0.04 -2.63 -0.16", "H 1.91 -2.57 0.91", "H 0.15 -0.73 3.84", "H 0.42 -2.46 4.00", "H 1.70 -1.43 3.38", "H -2.06 -1.39 2.17", "H -2.24 -2.33 -0.34", "H 0.23 -3.06 -1.11", "C 1.06 1.38 2.01", "C 0.40 2.64 0.23", "C -0.75 2.31 0.99", "C -0.34 1.53 2.09", "H 1.68 0.85 2.72", "H 3.46 2.93 1.24", "H 3.05 2.79 -0.47", "H 3.53 1.36 0.44", "H 0.44 3.28 -0.64", "H -1.76 2.64 0.78", "H -0.99 1.14 2.86", "H 2.24 -0.92 -1.59", "Si -1.58 -0.56 -3.14", "Si 2.22 0.88 -2.93", "H -1.66 2.34 -1.55", "O 2.54 -3.04 -1.86", "O -1.97 3.26 -1.62", "O 0.62 -4.11 -3.41", "O 3.49 1.86 -2.81", "O 2.43 -0.23 -4.09", "O -1.10 0.40 -4.38", "O 0.90 1.76 -3.22", "O -0.75 -1.96 -3.31", "O -3.11 -1.03 -3.41", "Si -0.85 -3.52 -3.70", "O -0.25 5.09 -2.77", "H 3.46 -3.12 -1.56", "O -1.91 -4.33 -2.78", "Si 2.19 -3.81 -3.27", "Si -1.53 4.10 -2.94", "Si -0.26 1.77 -4.37", "H -4.08 3.15 -1.50", "O 4.62 -1.36 -3.25", "Si 3.49 -1.41 -4.40", "Si 4.54 2.70 -3.72"]}, "run_times": ["the ground state of a slab in VASP, in PBEsol and then r²SCAN and then HSE06, with its answer to a field (138 atoms): 1,916 s on 16 vCPUs (AMD EPYC).", "a core hole of a slab in VASP, in PBEsol and then r²SCAN and then HSE06, 6 runs (138 atoms): 896 to 1,379 s each on 16 vCPUs (AMD EPYC, Intel Xeon)."]}